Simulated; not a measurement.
{"formula": "InSn2Bi", "space_group": "P4/mmm", "property": "Bader charges", "method": {"name": "r²SCAN+rVV10, with Bader's analysis of the density", "program": "our DFT code", "known_error": "In our tests on over 100 crystals, our DFT code's and VASP's mean charges of an element differed by 0.01 e in the median, and by about 0.3 e at most, in perchlorates, where our DFT code's match a calculation with all the electrons."}, "notes": ["A Bader charge is not an oxidation state: in a salt it's usually smaller, and in an alloy it also counts how the atoms share the space.", "Our own script averages the atoms' charges, and gives any maximum of the density on a bond between two like atoms of a non-metal or metalloid to those atoms.", "Electrons between the atoms, as in an electride, count as an atom's unless the density has a maximum there.", "The values leave out spin–orbit coupling."], "caution": "The crystal's structure or ground state is in some doubt; see the notes after the results.", "values": {"mean_charges_e": {"In": 0.15, "Sn": 0.01, "Bi": -0.18}, "mean_basin_volumes_Å3": {"In": 25.3, "Sn": 27.8, "Bi": 30.8}}, "structure": {"cell": {"a": 4.809, "c": 4.833}, "sites": [["In", "1a", 0, 0, 0], ["Sn", "2e", 0, 0.5, 0.5], ["Bi", "1c", 0.5, 0.5, 0]], "relaxed_in": "r²SCAN+rVV10", "starting_structure": "a calculated one from the Alexandria database"}, "ground_state": {"method": "r²SCAN+rVV10", "program": "our DFT code", "energy_above_hull_meV_per_atom": 162, "magnetic_order": "none"}, "notes_on_the_results": {"notes": ["The remaining notes are on the crystal's structure and ground state.", "The crystal's relaxation moved far from the starting structure."]}, "run_times": {"this_property": ["Our DFT code, r²SCAN+rVV10 single point with Bader charges (4 atoms, 1,936 k-points): 21 s on 4 vCPUs (AMD EPYC)."]}}